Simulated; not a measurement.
{"formula": "Sc6Mg5Ga", "space_group": "Cmmm", "property": "electric field gradients and quadrupole couplings", "method": {"name": "r²SCAN", "program": "dft", "known_error": "In our tests on 74 crystals, none a known magnet or with a U, 83 quadrupole couplings lay typically 10% from the measured ones, but small ones can be far off, and in four salts with nearly degenerate d orbitals Fe's Mössbauer splittings were mostly 1.6 to 3 times too large."}, "notes": ["The gradients are for atoms at rest. Vzz is the tensor's principal value of largest size. A coupling is the size of eQVzz/h, for the isotope's tabulated quadrupole moment Q (Stone, IAEA, INDC(NDS)-0833, 2021). A site's number counts its element's sites in the structure's order.", "The gradients are those of the magnetic state, whose order, uneven filling of the orbitals or slight distortion can give a site a gradient or an asymmetry that the structure's symmetry forbids. Where it makes a site's atoms differ, the largest is given. An NQR line leaves out the hyperfine field of that order, which would split it."], "caution": "The crystal's structure or ground state is in some doubt; see the notes after the results.", "structure": {"cell": {"a": 5.013, "b": 15.08, "c": 7.08}, "sites": [["Sc", "4k", 0, 0, 0.263], ["Sc", "8n", 0, 0.3404, 0.2579], ["Mg", "2b", 0.5, 0, 0], ["Mg", "4i", 0, 0.1688, 0], ["Mg", "4j", 0, 0.1737, 0.5], ["Ga", "2c", 0.5, 0, 0.5]], "relaxed_in": "r²SCAN", "starting_structure": "a calculated one from the Alexandria database"}, "values": {"sites": {"Sc1": {"Vzz_1e21_V_per_m2": 0.57, "asymmetry": 0.46, "isotope": "45Sc", "quadrupole_coupling_size_MHz": 3.05, "highest_NQR_line_MHz": 0.639}, "Sc2": {"Vzz_1e21_V_per_m2": -0.45, "asymmetry": 0.11, "isotope": "45Sc", "quadrupole_coupling_size_MHz": 2.38, "highest_NQR_line_MHz": 0.51}, "Mg1": {"Vzz_1e21_V_per_m2": 0.74, "asymmetry": 0.05, "isotope": "25Mg", "quadrupole_coupling_size_MHz": 3.56, "highest_NQR_line_MHz": 1.07}, "Mg2": {"Vzz_1e21_V_per_m2": -0.11, "asymmetry": 0.24, "isotope": "25Mg", "quadrupole_coupling_size_MHz": 0.542, "highest_NQR_line_MHz": 0.161}, "Mg3": {"Vzz_1e21_V_per_m2": -0.07, "asymmetry": 0.8, "isotope": "25Mg", "quadrupole_coupling_size_MHz": 0.346, "highest_NQR_line_MHz": 0.095}, "Ga": {"Vzz_1e21_V_per_m2": 0.73, "asymmetry": 0.17, "Vzz_axis": "along a", "isotope": "69Ga", "quadrupole_coupling_size_MHz": 3.03, "highest_NQR_line_MHz": 1.52}}}, "ground_state": {"method": "r²SCAN", "program": "dft", "energy_above_hull_meV_per_atom": 16, "magnetic_order": "ferromagnetic", "kind_of_order_is_decided_in_this_method": false}, "notes_on_the_results": {"notes": ["By Löwdin's projections, Ga's p orbital along the axis of Vzz holds 1.07 electrons, and the two across it 1.09 each on average. These counts move charge from anions to cations, so they compare only between sites with like neighbours, and to about 0.03 electron. In our tests an imbalance of under 0.2 electron followed the gradient poorly.", "At Sc1, Sc2, Mg1, Mg2 and Mg3, a coarser mesh of k-points may change the gradient by up to a quarter, or by 0.04 × 10²¹ V/m² where it is small.", "The remaining notes are on the crystal's structure and ground state.", "The magnetic order is undecided, since the lowest states are too close to rank with confidence. DFT often gives a metal weak moments that the real one lacks, so this one's may not be real."]}, "run_times": {"this_property": ["r²SCAN single point with electric field gradients, 2 runs (12 atoms, spin-polarised): 46 s (320 k-points) and 51 s (756 k-points) on 16 vCPUs (AMD EPYC).", "r²SCAN single point (12 atoms, 320 k-points, spin-polarised): 62 s on 16 vCPUs (AMD EPYC).", "Together these used 42 vCPU-minutes."]}}